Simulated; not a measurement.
{"formula": "CaBiInCl6", "space_group": "P-31c", "property": "relaxed structure and formation energy", "method": {"name": "r²SCAN+rVV10", "program": "dft"}, "notes": ["A learned potential took the relaxation's first steps, and DFT finished it. No distortion of lower symmetry was looked for, except any that an order of spins or orbitals brings, so the crystal may be unstable against one.", "The values with spin–orbit coupling rest on a further run, with no atom moved. All the others leave it out. In our tests on four compounds of Pb, formation energies lay 0.12 eV per atom below measured enthalpies on average without the coupling, and 0.03 below with it.", "The hull is built from a list of measured and predicted phases of these elements, in the same method. Most of those were relaxed by a learned potential and then loosely by DFT, which in a few left the potential's cell as it was.", "Without spin–orbit coupling, which lowers free atoms of Tl, Pb, Bi and Po, the cohesive energy is too high.", "Through its 6 Cl, Ca shares edges with 3 Bi, and corners with 6 In. Through its 6 Cl, Bi shares edges with 3 Ca, and corners with 6 In. Through its 6 Cl, In shares corners with 6 Ca and 6 Bi.", "The formation energy is relative to fcc Ca, rhombohedral Bi, fcc In and Cl₂ molecules.", "Our list of phases has no other structure of this formula, so none was compared.", "Without spin–orbit coupling, the gap in r²SCAN+rVV10 of a compound of Pb, Bi or Po can be far wider than the real one, as it is in PbTe and Bi₂Te₃.", "With spin–orbit coupling a gap in r²SCAN+rVV10 is usually too narrow, so it needn't be nearer the real one than the gap without."], "values": {"formation_energy_eV_per_atom": -1.684, "energy_above_hull_meV_per_atom": 84, "cohesive_energy_eV_per_atom": 3.38, "band_gap_eV": 3.21, "gap_is_direct": false, "least_direct_gap_eV": 3.24, "density_g_per_cm3": 3.37, "volume_Å3_per_atom": 31.56, "magnetic_order": "none", "formation_energy_with_spin_orbit_eV_per_atom": -1.633, "band_gap_with_spin_orbit_eV": 2.1, "least_direct_gap_with_spin_orbit_eV": 2.1, "dimensions_of_bonding": 3, "is_polar": false, "nearest_neighbours_Å": {"Bi–Cl": 2.72, "Ca–Cl": 2.73, "In–Cl": 3.13}, "neighbours": {"Ca": "6 Cl at 2.73 Å [CaCl₆ octahedron, angles 82 to 96°]", "Bi": "6 Cl at 2.72 Å [BiCl₆ octahedron, angles 83 to 96°]", "In": "6 Cl at 3.13 Å [InCl₆ octahedron, angles 87 to 93°]", "Cl": "1 Bi at 2.72 Å, 1 Ca at 2.73 Å and 1 In at 3.13 Å"}, "lowest_mixture_of_other_formulas": [{"formula": "InCl3", "space_group": "C2/m", "share_of_atoms": 0.444, "formation_energy_eV_per_atom": -1.461, "structure_is_by_analogy": true}, {"formula": "CaCl2", "space_group": "Pbca", "share_of_atoms": 0.333, "formation_energy_eV_per_atom": -2.808, "structure_is_by_analogy": true}, {"formula": "BiCl3", "space_group": "Cmc2_1", "share_of_atoms": 0.148, "formation_energy_eV_per_atom": -1.23, "structure_is_from": "our own calculations"}, {"formula": "Bi", "share_of_atoms": 0.074}], "energy_above_that_mixture_meV_per_atom": 84}, "structure": {"cell": {"a": 7.107, "c": 12.985}, "sites": [["Ca", "2c", "1/3", "2/3", 0.25], ["Bi", "2d", "2/3", "1/3", 0.25], ["In", "2b", 0, 0, 0], ["Cl", "12i", 0.0013, 0.3703, 0.6314]], "relaxed_in": "r²SCAN+rVV10", "before_relaxation": {"source": "a calculated one from the Alexandria database", "space_group": "P-31c", "cell": {"a": 7.181, "c": 13.781}, "sites": [["Ca", "2c", "1/3", "2/3", 0.25], ["Bi", "2d", "2/3", "1/3", 0.25], ["In", "2b", 0, 0, 0], ["Cl", "12i", 0.0025, 0.3682, 0.6381]]}}, "notes_on_the_results": {"notes": ["The CaCl₂ in the mixture lies 10 meV per atom below a measured form, which is in space group Pnnm (COD 1011280).", "No moments survive from a start with parallel spins.", "The band gap is indirect, from Γ to a point near k = (0.54, −0.26, 0.18). The least direct gap lies at Γ. Here k is in the reciprocal axes of the conventional cell."], "on_the_method": {"known_error": "On compounds with a large volume per atom in our tests, it missed measured formation enthalpies by 0.06 eV per atom and volumes by 1.7% on average. Its competing phases and elements may have used any of our builds. Put on one zero, their energies agreed within 0.13 meV per atom in nine of ten, but about one magnetic run in fifty ended in another state."}}, "run_times": {"relaxation_and_ground_state": ["The learned potential PET-MAD, first guess at the structure, which DFT may not use (18 atoms): 14 s on 4 vCPUs (Intel Xeon).", "r²SCAN+rVV10 single point (18 atoms, 32 k-points, spin-polarised): 5 s on 16 vCPUs (AMD EPYC).", "r²SCAN+rVV10 single point (18 atoms, 12 k-points): 13 s on 4 vCPUs (Intel Xeon).", "r²SCAN+rVV10 relaxation, 2 runs (18 atoms): 6 s (75 k-points, 2 steps) and 18 s (32 k-points, 7 steps) on 16 vCPUs.", "r²SCAN+rVV10 single point with band energies, 3 runs (18 atoms, 32 k-points): from 7 s (bands at 21 k-points) to 11 s (bands at 24 k-points) on 16 vCPUs, summing to 28 s.", "r²SCAN+rVV10+SOC single point with band energies, 2 runs (18 atoms, 12 k-points): 14 s (bands at 8 k-points) and 16 s (with a search for the band edges over many further k-points) on 16 vCPUs (AMD EPYC).", "Together these used 25 vCPU-minutes."]}}